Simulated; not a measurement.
{"formula": "AgCrSnSe2S2", "space_group": "Imm2", "property": "refractive index and optical absorption", "method": {"name": "r²SCAN by independent particles, moved to HSE06's gap, without excitons, local fields, phonons or spin–orbit coupling", "program": "dft", "known_error": "We have no test on magnets, and in our tests on 54 other crystals with direct gaps over 1.2 eV, it missed the refractive index measured below the gap by 3% on average."}, "notes": ["In a magnet one shift for all transitions is crude, and those within an ion's own shell, which colour many such crystals, are missing.", "HSE06 can open a false gap in a magnetic chalcogenide, pnictide or intermetallic compound of V, Cr, Fe, Co or Ni that is really a metal, or make a real gap far too wide: in one of our tests three times the measured one.", "The onsets share the error of HSE06's gap. In our tests on 44 magnetic insulators of 3d metals, HSE06 missed the measured gap, mostly an edge of absorption, by 0.7 eV on average, and was usually too wide.", "The remaining notes are on the crystal's structure and ground state.", "r²SCAN can choose the wrong magnetic order, or give one to a crystal that really has none."], "caution": "The crystal's structure or ground state is in some doubt; see the notes after the results.", "structure": {"cell": {"a": 7.512, "b": 7.753, "c": 10.698}, "sites": [["Ag", "2a", 0, 0, 0], ["Ag", "2b", 0, 0.5, 0.2834], ["Cr", "4c", 0.2411, 0, 0.3981], ["Sn", "4d", 0, 0.2444, 0.6402], ["Se", "4c", 0.2554, 0, 0.1595], ["Se", "4d", 0, 0.2854, 0.8897], ["S", "4c", 0.2367, 0, 0.6271], ["S", "4d", 0, 0.2139, 0.4013]], "relaxed_in": "r²SCAN", "starting_structure": "a calculated one from the Materials Project"}, "values": {"refractive_index_at_long_wavelengths": 3.11, "electronic_permittivity": 9.67, "refractive_index_at_589_nm": 3.69, "refractive_index_at_589_nm_by_polarisation": {"along a": 3.58, "along b": 3.76, "along c": 3.72}, "birefringence_at_long_wavelengths": 0.1, "birefringence_at_589_nm": 0.183, "abbe_number": null, "onset_of_direct_absorption_at_1_per_μm_eV": 0.9, "onset_above_band_gap_eV": 0.07, "onset_of_direct_absorption_at_10_per_μm_eV": 2.09, "direct_absorption_at_589_nm_per_μm": 11, "efficiency_of_an_ideal_solar_cell_0.5_μm_thick_by_direct_absorption_percent": 25.3}, "ground_state": {"method": "r²SCAN", "program": "dft", "energy_above_hull_meV_per_atom": 12, "magnetic_order": "antiferromagnetic"}, "notes_on_the_results": {"notes": ["Every transition is moved up by 0.35 eV, which makes the least direct gap 0.83 eV, as in HSE06. That is also its band gap.", "The transition across r²SCAN's least direct gap is weak: its Kane energy 2|p|²/m is 0.45 eV, as a mean over polarisations (1.3 along a, 0.00 along b and 0.00 along c). The first transition at that point whose mean Kane energy is 1 eV or more lies 0.13 eV higher.", "Some polarisation reaches 1 per μm at 0.84 eV, and at 1.09 eV all of them do, a spread of 0.25 eV. By axis, it is first reached at 0.84 eV along a, 1.09 eV along b and 0.93 eV along c.", "Up to 8 eV, the mean ε₂, smoothed, has a peak of 9.9 at 3.9 eV.", "Light of 589 nm lies above the direct gap, so the index there is the real part of a complex one, which we haven't tested and which can change fast with the wavelength. The mean index doesn't rise from 656 nm to 486, where it is 3.50 and 3.33, so it has no Abbe number.", "Sunlight (AM1.5G) offers 52.7 mA/cm² above the band gap of 0.83 eV, of which a film 500 nm thick on a mirror, with no reflection at its front, absorbs 50.1. With only the radiative loss of a perfect absorber with that gap, a film's efficiency would be 25.3%.", "The remaining notes are on the crystal's structure and ground state.", "Without a U, the gap in r²SCAN of a compound with moments on an open d shell can be several times too narrow."]}, "run_times": {"this_property": ["HSE06 single point with band energies (28 atoms, 18 k-points, bands at 6 k-points, spin-polarised): 2.0 min on 32 vCPUs (AMD EPYC).", "PBEsol+U single point, 6 runs (28 atoms, 4 k-points, spin-polarised): 12 to 27 s each on 4 vCPUs (AMD EPYC), summing to 2.2 min.", "PBEsol+U search for the lowest filling of the orbitals (28 atoms, 4 k-points, spin-polarised, light settings): 13 s on 4 vCPUs (AMD EPYC).", "HSE06 single point with band energies (28 atoms, 18 k-points, bands at 6 k-points, spin-polarised): 12 min on 32 vCPUs (AMD EPYC).", "r²SCAN single point with independent-particle optics, 2 runs (28 atoms, 150 k-points, spin-polarised): 2.4 min (1 k-point for the optics, 55 empty bands) and 64 min (136 empty bands) on 16 vCPUs (AMD EPYC).", "Together these used 26 vCPU-hours."]}}